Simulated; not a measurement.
{"formula": "CdSbSe2Cl", "space_group": "C2/m", "property": "Bader charges", "method": {"name": "r²SCAN+rVV10, with Bader's analysis of the density", "program": "our DFT code", "known_error": "In our tests on over 100 crystals, our DFT code's and VASP's mean charges of an element differed by 0.01 e in the median, and by about 0.3 e at most, in perchlorates, where our DFT code's match a calculation with all the electrons."}, "notes": ["Sites are numbered by element in the order of the structure's list, and are given only where an element's atoms differ by 0.05 e or more.", "A Bader charge is not an oxidation state: in a salt it's usually smaller, and in an alloy it also counts how the atoms share the space.", "Our own script averages the atoms' charges, and gives any maximum of the density on a bond between two like atoms of a non-metal or metalloid to those atoms.", "The values leave out spin–orbit coupling.", "The remaining notes are on the crystal's structure and ground state.", "The gap in r²SCAN+rVV10 is typically 20 to 30% too narrow, by our tests."], "values": {"mean_charges_e": {"Cd": 1.0, "Sb": 1.09, "Se": -0.71, "Cl": -0.67}, "charges_of_unlike_sites_e": {"Cd1": 1.13, "Cd2": 0.88}, "mean_basin_volumes_Å3": {"Cd": 17.2, "Sb": 24.3, "Se": 29.0, "Cl": 31.4}}, "structure": {"cell": {"a": 13.297, "b": 4.001, "c": 9.854, "beta": 92.56}, "sites": [["Cd", "2a", 0, 0, 0], ["Cd", "2c", 0, 0, 0.5], ["Sb", "4i", 0.2768, 0, 0.3055], ["Se", "4i", 0.0906, 0, 0.7517], ["Se", "4i", 0.3571, 0, 0.5542], ["Cl", "4i", 0.3795, 0, 0.917]], "relaxed_in": "r²SCAN+rVV10", "starting_structure": "a calculated one, made by putting other elements into a structure from the Materials Project or the Crystallography Open Database and relaxing it with the learned potential PET-OMat"}, "ground_state": {"method": "r²SCAN+rVV10", "program": "our DFT code", "energy_above_hull_meV_per_atom": 12, "magnetic_order": "none"}, "run_times": {"this_property": ["Our DFT code, r²SCAN+rVV10 single point with Bader charges (10 atoms, 162 k-points): 20 s on 16 vCPUs (Intel Xeon)."]}}